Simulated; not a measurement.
{"step": "Ni(tmeda)Cl2* + Zn(C2H5)* → Ni(tmeda)Cl* + Zn(C2H5)Cl*", "abbreviations": {"tmeda": "tetramethylethylenediamine, C6H16N2"}, "face": "Ni(111)", "about": "Part of a network of reactions for the thermal atomic layer deposition of Ni on itself. The slab was cut from the crystal at rev-vdW-DF2's lattice (a = 3.497 Å), and is 6.1 Å thick, with its lowest 50% of atoms held. It's a magnet in rev-vdW-DF2, with up to 0.7 μB on an atom, and the learned potentials that proposed its structures take no spin. In rev-vdW-DF2's tests of this slab with Cl, CO and an adatom, a finer k-mesh than the energies' moved an energy of adsorption by up to 0.01 eV (0.8%), a wider cell (where the site was the same) by 0.007 eV (0.4%), and more held layers by 0.01 eV (0.6%), where the percentages are of those energies' mean size. r²SCAN+rVV10 makes the clean slab a stronger magnet than rev-vdW-DF2 does (0.81 μB an atom against 0.65), and can stand apart on it: counted from CH₄ and H₂, it puts a C atom 0.48 eV higher, against at most 0.13 on the pure metals without spin.", "method": "Plane-wave PAW DFT in our DFT code. rev-vdW-DF2 made the structures and vibrations, from starts that learned potentials proposed, and r²SCAN+rVV10, optB88-vdW and RPBE are single points on those structures. optB88-vdW is close kin to rev-vdW-DF2, so their agreement shows little, and RPBE has no dispersion, so it binds large fragments too weakly. A star marks what is adsorbed. Each fragment is alone in its cell on a clean face, where a film that grows is crowded and rough. Energies are electronic, with no zero-point energy unless they say so. The slab is Ni100, with its lowest 50 atoms held, in a cell of 1.32 nm² by 25 Å, with a dipole correction. Its k-mesh is 2×2 shifted for structures and 2×2 shifted for energies, which are extrapolated from a Gaussian smearing of 0.2 eV. Each energy had a search for lower electronic states. rev-vdW-DF2's also tested for a magnet, and the other methods have spin only where it found one. Reactants and products are each at their lowest found, and apart, from runs that aren't among those timed here. For a metal complex that any cycle doses, a whole silane, H2, O2, O3 and N2O, that is only among the forms in which it lands from the gas.", "search": "The learned potential PET-MAD began 36 scans and 80 guesses with the bonds half made, and refined the lowest.", "known_errors": ["Against 9 binding energies of H, O and small molecules on Ru, Rh and Ir, derived from measurements, the mean absolute error was 0.33 eV (29% of the mean size) in rev-vdW-DF2, 0.49 (43%) in r²SCAN+rVV10, 0.33 (29%) in optB88-vdW and 0.29 (25%) in RPBE. In rev-vdW-DF2, all of them were too strong. RPBE's error is mostly that of NH₃ and two alkanes, which it binds too weakly or not at all. In rev-vdW-DF2, 7 differences between them of over 0.2 eV (0.61 on average) were 25% off, and 100% had the right sign. So rev-vdW-DF2 missed our pass mark (0.2 eV and 25%, with differences under 50% off and 85% right in sign). Trends between faces are barely tested. No measured case had a halogen, a precursor or a large ligand, or was on Mo or a compound.", "In all 26 whole reactions that were checked against tabulated enthalpies (of metal halides, carbonyls and RuO₄), all four methods put the way from the gaseous precursor to the film too far uphill, by a mean 1.6 to 1.9 eV a molecule (47% to 57% of the mean size). Their spread doesn't show this error, and how it's shared among the steps is unknown.", "A random 162 steps were searched again on PET-MAD alone, about three times as hard and from another seed. In rev-vdW-DF2 its top was over 0.1 eV lower (about 14% of a typical barrier) in 24, and that much higher in 11. Only 10 of the lower ones were converged saddles that lead to the products, and those were at most 0.5 eV lower.", "As a test of the program alone, VASP made r²SCAN+rVV10 single points on the same structures for 1099 steps of smaller fragments without spin. Its barriers differed from our DFT code's by a mean 0.004 eV (0.6% of their mean size), and by at most 0.03."], "outcome": "Its barrier is unknown, which doesn't show that the step is slow. The search with the potential found no path from these reactants to these products.", "notes": ["Zn(C2H5)Cl* has no energy, as it relaxed to Zn(C2H5)* + Cl*.", "Ni(tmeda)Cl2* is taken as it lands from the gas, with no full bond from its Ni to the slab. A form with one may be much lower, and may be the one in which it lands on another face.", "Whatever has over nine atoms other than H is in a wider cell than the rest. Each energy is taken against its own cell's clean slab."], "run_times": ["a search for a fragment's poses with the learned potential PET-MAD (127 atoms): 1,421 s on 16 vCPUs (Intel Xeon).", "a search for a step's saddles with the learned potential PET-MAD (135 atoms): 3,897 s on 16 vCPUs (Intel Xeon)."]}